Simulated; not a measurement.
{"material": "Gd₅Si₃ on AlN(0001)", "family": "contacts to nitride semiconductors", "design": {"semiconductor": "AlN", "face": "(0001)", "contact": "Gd5Si3"}, "name": "Gd₅Si₃ on AlN(0001)", "semiconductor": "AlN", "semiconductor_face": "(0001)", "contact": "Gd5Si3", "contact_structure": "relaxed from COD 1533596", "contact_space_group": "P6_3/mcm", "spin": "none, so any magnetic order is left out", "terminating_element": null, "segregated_element": null, "method": "Periodic cells of alternating semiconductor and contact, each with two interfaces and its own orientation of the contact, which takes the strain. The learned potential PET-MAD chose each cell's endings and arrangement. Our DFT code then relaxed all but the semiconductor's middle in r²SCAN (PAW, 480 eV). A barrier joins r²SCAN's Fermi level to the bulk's HSE06 band edges through the electrostatic potential in that middle, with spin–orbit coupling in the valence edge. It is the named face's, and the interface energy is the mean of that face's and the opposite one's. The interface energy is against the bulk semiconductor and the strained contact, whose strain energy is the learned potential's, at the chemical potentials given, which are in the middle of any range that is left free, and against the pure element for any added atoms. That with no reservoir has each cell at the potentials that favour it least, of those that the two crystals allow. A relaxation has settled once its forces are under 0.12 eV/Å and the next step promises under 0.03 eV, or once they are under 0.35 eV/Å and two steps have gained under 0.03 eV.", "check_against_measurements": {"summary": "This method failed its comparison with measurements on such contacts. Against published electron barriers of 13 contacts on GaN and AlN, it was 1.16 eV off (root mean square), though studies of n-type and p-type layers differ by more than that among themselves. Within one study, the difference between two contacts was 1.00 eV off, which is worse than the 0.42 eV of predicting none. AlGaN₂, BN, most compounds and interface energies are unchecked. That comparison came before the search was made to favour stoichiometric faces, and a rerun of most of its cases was still worse than predicting none. The calculated gaps of GaN and AlN are 3.15 and 5.61 eV, against a measured 3.43 (Liu et al., MRS Proceedings) and 6.02 (Physical Review B 82, 075208, 2010). So these values are this method's, and aren't known to be a real contact's.", "properties": {}}, "known_limit": "Where our DFT code holds a lanthanide's 4f shell in the core, it uses pslibrary's PAW files with an added f projector. That projector was set by agreement with VASP, so a repeat in VASP isn't wholly independent.", "notes": ["on this polar face the barrier is rough, as the potential's slope in the semiconductor's middle is followed in a straight line to the face", "the 4f electrons of Gd are held in the core, as for a trivalent atom", "every interface is clean and at 0 K; the search lets the outer 3 to 4 Å of each crystal mix, which for a reactive metal can take up most or all of the contact, as that may be only 11 Å thick", "the search is short and can miss the lowest arrangement, and the barriers have no image lowering or band bending", "the k-mesh is shifted to leave out the zone's centre, so states at a band's very edge aren't sampled; a negative barrier means that the Fermi level lies in the band, and its size is rough", "VASP supplied the band edges' small steps from the k-mesh to the true extrema, and the spin–orbit shift", "the learned potential was given Y in place of Gd", "in choosing the cells, any more or less N than a stoichiometric face has was priced at whichever end of the semiconductor's range of chemical potentials favours it least", "the search could add or remove outer atoms, so the element that meets the contact needn't be the one that usually ends this face"], "caution": "Some of these results are doubtful; see the notes after them.", "electron_barrier_eV": 2.18, "hole_barrier_eV": 3.43, "hse06_band_gap_eV": 5.61, "interface_energy_J_per_m2": 1.53, "interface_energy_with_no_reservoir_J_per_m2": 1.53, "values_are": "means over the cells", "cells_without_a_result": 0, "barrier_standard_error_eV": 0.27, "barrier_standard_error_is": "from the 0.27 eV by which such a contact's cells usually scatter", "chemical_potentials_against_the_elements_eV": {"Al": -1.63, "N": -1.63, "Gd": -0.61, "Si": -1.01}, "cells": [{"contact_face": "(0001)", "contact_strains_percent": [-3.7, -3.7], "area_angstrom2": 58.5, "formula": "Al63Gd20N63Si12", "electron_barrier_eV": 2.18, "hole_barrier_eV": 3.43, "interface_energy_J_per_m2": 1.53, "rough_electron_barrier_at_the_opposite_face_eV": 2.6, "k_mesh": [4, 4, 1], "largest_force_eV_per_angstrom": 0.118, "relaxation_settled": true, "thickest_mixed_layer_angstrom": 2.4, "contact_atoms": 32, "contact_atoms_over_3.6_angstrom_from_the_semiconductors": 18, "structure_from_the_learned_potential": {"lattice_angstrom": [[-1.553, 8.069, 0.0], [-6.212, -5.38, 0.0], [0.052, 1.091, 36.293]], "species": ["Gd", "Gd", "Gd", "Si", "Si", "Si", "Gd", "Gd", "Gd", "Gd", "N", "N", "N", "N", "N", "N", "N", "Al", "Al", "Al", "Al", "Al", "Al", "Al", "N", "N", "N", "N", "N", "N", "N", "Al", "Al", "Al", "Al", "Al", "Al", "Al", "N", "N", "N", "N", "N", "N", "N", "Al", "Al", "Al", "Al", "Al", "Al", "Al", "N", "N", "N", "N", "N", "N", "N", "Al", "Al", "Al", "Al", "Al", "Al", "Al", "N", "N", "N", "N", "N", "N", "N", "Al", "Al", "Al", "Al", "Al", "Al", "Al", "N", "N", "N", "N", "N", "N", "N", "Al", "Al", "Al", "Al", "Al", "Al", "Al", "N", "N", "N", "N", "N", "N", "N", "Al", "Al", "Al", "Al", "Al", "Al", "Al", "N", "N", "N", "N", "N", "N", "N", "Al", "Al", "Al", "Al", "Al", "Al", "Al", "N", "N", "N", "N", "N", "N", "N", "Al", "Al", "Al", "Al", "Al", "Al", "Gd", "Si", "Si", "Si", "Gd", "Gd", "Al", "Gd", "Gd", "Gd", "Gd", "Gd", "Si", "Si", "Si", "Gd", "Gd", "Gd", "Si", "Gd", "Gd", "Si", "Si"], "cartesian_positions_angstrom": [[-2.221, 7.171, -15.392], [-5.016, -2.149, -15.34], [-2.372, 3.64, -14.505], [-6.016, 0.466, -13.915], [-0.694, 1.446, -13.807], [-4.21, 5.645, -13.752], [-3.273, 0.298, -12.7], [-5.737, 3.407, -12.35], [-1.92, 6.33, -11.937], [-6.245, -1.872, -11.89], [-4.7, -2.733, -10.398], [-3.111, 0.033, -10.394], [-4.691, 2.727, -10.399], [-7.731, 2.603, -10.346], [-6.273, -0.064, -10.32], [-1.488, 2.719, -10.266], [-3.064, 5.438, -10.19], [-3.098, 1.856, -9.763], [-4.631, -0.883, -9.69], [-4.633, 4.527, -9.705], [-6.168, 1.74, -9.664], [-6.216, -3.686, -9.643], [-1.608, -0.84, -9.592], [-1.59, 4.461, -9.538], [-3.114, 1.801, -7.839], [-4.65, -0.902, -7.813], [-4.666, 4.489, -7.808], [-6.199, 1.777, -7.788], [-6.204, -3.613, -7.775], [-1.564, -0.866, -7.742], [-1.555, 4.477, -7.698], [-4.653, 2.697, -7.188], [-4.658, -2.696, -7.177], [-1.557, 2.667, -7.167], [-3.12, 0.026, -7.165], [-6.201, -0.008, -7.154], [-3.122, 5.388, -7.158], [-7.749, 2.676, -7.148], [-4.66, -2.689, -5.29], [-6.204, -0.001, -5.274], [-3.113, 0.006, -5.282], [-4.656, 2.692, -5.295], [0.007, -0.006, -5.271], [-1.555, 2.677, -5.28], [-3.114, 5.382, -5.275], [-6.211, -3.589, -4.673], [-1.555, 4.48, -4.682], [-4.658, -0.899, -4.67], [-6.204, 1.792, -4.671], [-1.556, -0.895, -4.674], [-3.11, 1.795, -4.67], [-4.662, 4.483, -4.674], [-6.212, -3.586, -2.781], [-1.553, 4.483, -2.781], [-4.659, -0.897, -2.781], [-6.212, 1.793, -2.781], [-1.553, -0.897, -2.781], [-3.106, 1.793, -2.781], [-4.659, 4.483, -2.781], [-4.659, -2.69, -2.193], [-6.212, 0.0, -2.193], [-3.106, 0.0, -2.193], [-4.659, 2.69, -2.193], [0.0, 0.0, -2.193], [-1.553, 2.69, -2.193], [-3.106, 5.38, -2.193], [-4.659, -2.69, -0.294], [-6.212, 0.0, -0.294], [-3.106, 0.0, -0.294], [-4.659, 2.69, -0.294], [0.0, 0.0, -0.294], [-1.553, 2.69, -0.294], [-3.106, 5.38, -0.294], [-6.212, -3.586, 0.294], [-1.553, 4.483, 0.294], [-4.659, -0.897, 0.294], [-6.212, 1.793, 0.294], [-1.553, -0.897, 0.294], [-3.106, 1.793, 0.294], [-4.659, 4.483, 0.294], [-6.212, -3.586, 2.193], [-1.553, 4.483, 2.193], [-4.659, -0.897, 2.193], [-6.212, 1.793, 2.193], [-1.553, -0.897, 2.193], [-3.106, 1.793, 2.193], [-4.659, 4.483, 2.193], [-4.659, -2.69, 2.781], [-6.212, 0.0, 2.781], [-3.106, 0.0, 2.781], [-4.659, 2.69, 2.781], [0.0, 0.0, 2.781], [-1.553, 2.69, 2.781], [-3.106, 5.38, 2.781], [-4.661, -2.695, 4.697], [-6.215, 0.002, 4.709], [-3.1, 0.008, 4.7], [-4.652, 2.685, 4.686], [0.001, 0.004, 4.694], [-1.557, 2.688, 4.688], [-3.11, 5.38, 4.69], [-6.223, -3.584, 5.26], [-1.567, 4.474, 5.252], [-4.649, -0.898, 5.243], [-6.207, 1.81, 5.254], [-1.548, -0.899, 5.262], [-3.104, 1.802, 5.273], [-4.657, 4.472, 5.252], [-4.64, -0.899, 7.163], [-4.662, 4.456, 7.165], [-1.572, 4.467, 7.171], [-1.542, -0.905, 7.18], [-6.201, 1.817, 7.179], [-6.232, -3.574, 7.188], [-3.1, 1.819, 7.216], [-6.222, 0.002, 7.615], [-4.646, -2.705, 7.68], [-3.081, 0.013, 7.722], [-3.129, 5.368, 7.749], [-0.006, 0.01, 7.749], [-1.551, 2.699, 7.784], [-4.656, 2.694, 7.789], [-6.232, -0.022, 9.509], [-3.154, 5.227, 9.624], [-3.183, 0.073, 9.606], [-7.668, 2.767, 9.644], [-4.608, -2.659, 9.601], [-4.69, 2.661, 9.852], [-1.508, 2.686, 9.867], [-6.266, 1.708, 10.151], [-4.681, -0.866, 9.941], [-1.545, 4.547, 10.19], [-6.083, -3.568, 10.264], [-3.111, 1.761, 10.351], [-4.693, 4.482, 10.357], [-1.537, -0.929, 10.766], [-7.212, 0.387, 12.504], [-2.944, 0.665, 12.772], [-4.994, -3.344, 12.713], [-1.52, 3.022, 12.831], [-5.021, 2.428, 12.89], [-3.958, 5.274, 13.276], [-4.955, -0.842, 14.067], [-0.538, -0.041, 14.111], [-2.026, 4.97, 15.75], [-5.49, 4.33, 15.914], [-3.15, 1.676, 15.914], [-0.482, 2.61, 15.79], [-5.993, 1.527, 15.66], [-2.613, -1.205, 15.96], [-0.287, -0.01, 17.49], [-5.179, -0.726, 17.495], [-1.614, 2.986, 18.895], [-5.049, -3.358, 18.987], [-3.912, 5.635, 18.878], [-4.996, 2.369, 19.649], [-2.914, 0.449, 18.937], [-1.046, 5.796, 19.277]]}, "structure_relaxed_in_r2scan": {"lattice_angstrom": [[-1.553, 8.069, 0.0], [-6.212, -5.38, 0.0], [-0.231, 1.052, 36.574]], "species": ["Gd", "Gd", "Gd", "Si", "Si", "Si", "Gd", "Gd", "Gd", "Gd", "N", "N", "N", "N", "N", "N", "N", "Al", "Al", "Al", "Al", "Al", "Al", "Al", "N", "N", "N", "N", "N", "N", "N", "Al", "Al", "Al", "Al", "Al", "Al", "Al", "N", "N", "N", "N", "N", "N", "N", "Al", "Al", "Al", "Al", "Al", "Al", "Al", "N", "N", "N", "N", "N", "N", "N", "Al", "Al", "Al", "Al", "Al", "Al", "Al", "N", "N", "N", "N", "N", "N", "N", "Al", "Al", "Al", "Al", "Al", "Al", "Al", "N", "N", "N", "N", "N", "N", "N", "Al", "Al", "Al", "Al", "Al", "Al", "Al", "N", "N", "N", "N", "N", "N", "N", "Al", "Al", "Al", "Al", "Al", "Al", "Al", "N", "N", "N", "N", "N", "N", "N", "Al", "Al", "Al", "Al", "Al", "Al", "Al", "N", "N", "N", "N", "N", "N", "N", "Al", "Al", "Al", "Al", "Al", "Al", "Gd", "Si", "Si", "Si", "Gd", "Gd", "Al", "Gd", "Gd", "Gd", "Gd", "Gd", "Si", "Si", "Si", "Gd", "Gd", "Gd", "Si", "Gd", "Gd", "Si", "Si"], "cartesian_positions_angstrom": [[-2.362, 7.164, -15.504], [-5.038, -2.173, -15.421], [-2.454, 3.599, -14.551], [-6.1, 0.442, -13.938], [-0.709, 1.403, -13.814], [-4.29, 5.696, -13.738], [-3.323, 0.371, -12.717], [-5.678, 3.373, -12.458], [-1.994, 6.401, -12.006], [-6.251, -1.9, -11.928], [-4.699, -2.722, -10.346], [-3.108, 0.035, -10.338], [-4.69, 2.721, -10.36], [-7.745, 2.618, -10.281], [-6.262, -0.06, -10.274], [-1.491, 2.72, -10.215], [-3.066, 5.438, -10.154], [-3.098, 1.855, -9.759], [-4.631, -0.884, -9.68], [-4.638, 4.522, -9.719], [-6.176, 1.748, -9.672], [-6.211, -3.677, -9.631], [-1.606, -0.841, -9.577], [-1.584, 4.475, -9.543], [-3.113, 1.801, -7.806], [-4.65, -0.9, -7.778], [-4.667, 4.488, -7.787], [-6.198, 1.778, -7.763], [-6.205, -3.609, -7.741], [-1.564, -0.867, -7.708], [-1.554, 4.482, -7.677], [-4.652, 2.698, -7.193], [-4.655, -2.694, -7.18], [-1.559, 2.671, -7.174], [-3.121, 0.028, -7.162], [-6.2, -0.006, -7.16], [-3.124, 5.386, -7.168], [-7.746, 2.676, -7.153], [-4.658, -2.69, -5.275], [-6.205, -0.001, -5.262], [-3.112, 0.009, -5.264], [-4.66, 2.695, -5.281], [0.007, -0.004, -5.26], [-1.553, 2.677, -5.268], [-3.113, 5.382, -5.264], [-6.21, -3.588, -4.682], [-1.555, 4.479, -4.692], [-4.658, -0.899, -4.677], [-6.206, 1.791, -4.679], [-1.555, -0.894, -4.684], [-3.11, 1.799, -4.679], [-4.66, 4.484, -4.682], [-6.212, -3.586, -2.781], [-1.553, 4.483, -2.781], [-4.659, -0.897, -2.781], [-6.212, 1.793, -2.781], [-1.553, -0.897, -2.781], [-3.106, 1.793, -2.781], [-4.659, 4.483, -2.781], [-4.659, -2.69, -2.193], [-6.212, 0.0, -2.193], [-3.106, 0.0, -2.193], [-4.659, 2.69, -2.193], [0.0, 0.0, -2.193], [-1.553, 2.69, -2.193], [-3.106, 5.38, -2.193], [-4.659, -2.69, -0.294], [-6.212, 0.0, -0.294], [-3.106, 0.0, -0.294], [-4.659, 2.69, -0.294], [0.0, 0.0, -0.294], [-1.553, 2.69, -0.294], [-3.106, 5.38, -0.294], [-6.212, -3.586, 0.294], [-1.553, 4.483, 0.294], [-4.659, -0.897, 0.294], [-6.212, 1.793, 0.294], [-1.553, -0.897, 0.294], [-3.106, 1.793, 0.294], [-4.659, 4.483, 0.294], [-6.212, -3.586, 2.193], [-1.553, 4.483, 2.193], [-4.659, -0.897, 2.193], [-6.212, 1.793, 2.193], [-1.553, -0.897, 2.193], [-3.106, 1.793, 2.193], [-4.659, 4.483, 2.193], [-4.659, -2.69, 2.781], [-6.212, 0.0, 2.781], [-3.106, 0.0, 2.781], [-4.659, 2.69, 2.781], [0.0, 0.0, 2.781], [-1.553, 2.69, 2.781], [-3.106, 5.38, 2.781], [-4.662, -2.695, 4.676], [-6.215, -0.0, 4.687], [-3.1, 0.008, 4.686], [-4.657, 2.686, 4.684], [0.005, 0.005, 4.688], [-1.553, 2.687, 4.678], [-3.107, 5.376, 4.682], [-6.216, -3.578, 5.281], [-1.558, 4.472, 5.267], [-4.652, -0.903, 5.248], [-6.21, 1.796, 5.272], [-1.547, -0.899, 5.267], [-3.102, 1.804, 5.281], [-4.664, 4.48, 5.267], [-4.645, -0.909, 7.132], [-4.672, 4.474, 7.163], [-1.557, 4.459, 7.166], [-1.54, -0.902, 7.162], [-6.208, 1.791, 7.185], [-6.218, -3.563, 7.192], [-3.1, 1.816, 7.197], [-6.205, -0.03, 7.684], [-4.644, -2.682, 7.773], [-3.097, -0.003, 7.729], [-3.114, 5.368, 7.757], [-0.008, 0.02, 7.76], [-1.55, 2.69, 7.825], [-4.662, 2.7, 7.78], [-6.217, -0.057, 9.574], [-3.12, 5.221, 9.601], [-3.187, 0.059, 9.569], [-7.658, 2.797, 9.631], [-4.598, -2.629, 9.691], [-4.703, 2.676, 9.746], [-1.536, 2.667, 9.841], [-6.258, 1.715, 10.073], [-4.651, -0.834, 10.198], [-1.548, 4.514, 10.261], [-6.089, -3.546, 10.357], [-3.16, 1.756, 10.289], [-4.649, 4.467, 10.364], [-1.512, -0.929, 10.789], [-7.443, 0.302, 12.638], [-3.326, 0.527, 12.559], [-5.459, -3.435, 12.863], [-1.897, 2.966, 12.979], [-5.406, 2.356, 12.963], [-4.352, 5.172, 13.162], [-5.137, -0.887, 14.24], [-1.09, -0.108, 14.307], [-2.466, 5.008, 15.732], [-5.848, 4.392, 15.94], [-3.604, 1.799, 16.221], [-0.871, 2.581, 15.894], [-6.392, 1.497, 15.688], [-3.017, -1.021, 16.529], [-0.435, -0.03, 17.668], [-5.726, -0.764, 17.654], [-1.919, 2.917, 19.121], [-5.374, -3.408, 19.268], [-4.207, 5.495, 19.028], [-5.267, 2.283, 19.967], [-3.23, 0.287, 18.835], [-1.359, 5.792, 19.59]]}}], "notes_on_the_results": {"notes": ["in its cell the two crystals have mixed, so the interface isn't abrupt: the barrier there is that of the mixed layer found, and not of the contact's own crystal and face, and the interface energy includes the heat of that reaction, as far as this thin cell and short search let it go"]}, "run_times": ["structure search with the learned potential PET-MAD (158 atoms): 884 s on 16 vCPUs (AMD EPYC).", "r²SCAN relaxation in our DFT code (158 atoms): 916 s on 16 vCPUs (AMD EPYC).", "r²SCAN single point in our DFT code (158 atoms): 382 s on 16 vCPUs (AMD EPYC)."]}